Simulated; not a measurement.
{"reaction": "BiCl2(SMe) → BiCl2 + SMe", "what": "Loss of SMe from dichloro(methanethiolato)bismuth as a radical, in the gas", "ligands": {"SMe": "methanethiolato"}, "about": "Each species is calculated as one uncharged molecule in vacuum, in its lowest form found, whatever its form in a real solid, liquid or vapour. Molecules are chosen to fill series, and some have never been made.", "series": ["Loss of SMe from MCl2(SMe) as a radical, in the gas", "Loss of X from BiCl2X as a radical, in the gas", "Loss of SMe from Bi(SMe)Z2 as a radical, in the gas"], "method": {"program": "The DFT code, in Gaussian basis sets, with all electrons and scalar relativity (X2C).", "structures": "Shapes, conformers and spins were searched with the learned potential OrbMol-v2. The lowest few of each spin were then relaxed in PBE0-D3(BJ), which also gave the harmonic vibrations. That used x2c-TZVPPall on C and H, and the energies' basis on other atoms.", "energies": "Single points on those structures, each with a search for lower electronic states, in x2c-TZVPPall (quadruple zeta from K on) with added diffuse functions, and with no counterpoise correction. Open shells are unrestricted, and so is a singlet where that lowers it. Each species has the spin that is lowest in ωB97M-V, which is the main method. ωB97M(2) is a double hybrid.", "CCSD(T)": "On restricted Hartree–Fock orbitals, in x2c-TZVPPall, plus MP2's change on going to x2c-QZVPPall with added diffuse functions. Hf to Hg instead have cc-pwCVTZ-PP and cc-pwCVQZ-PP, with core potentials. The valence is correlated, with any shells just under it, and the rest is frozen. It isn't extrapolated to a complete basis.", "thermal_terms": "An ideal gas at 1 bar, of rigid rotors with PBE0-D3(BJ)'s unscaled harmonic vibrations. The entropy of modes under about 100 cm⁻¹ is damped by Grimme's formula. Only one conformer counts, so entropies and free energies of floppy molecules are rough. All the methods share these terms, and the spin–orbit shift.", "charges_and_bond_orders": "Intrinsic charges and spin populations come from the DFT code's own form of intrinsic atomic orbitals, and bond orders are Wiberg–Mayer indices in similar orbitals.", "spin_orbit_coupling": "Its shift is that of self-consistent two-component PBE0, in a triple-zeta basis with spin–orbit core potentials on heavy atoms. A light degenerate radical has its first-order lowering instead, and a free F, Cl or Br atom has its hydride's shift plus that lowering (an atom's from the DFT code's built-in PBE atom)."}, "check_against_measurements": "This reaction counts as unchecked, as the check had too few cases like it. On 36 measured main-group bond enthalpies (nearly all to H, halogens or alkyls, and none of them to Ga or In), ωB97M-V is off by a mean of 10 kJ/mol (3.1%), and passes the marks that were set beforehand.", "check_of_the_search": "Of 139 random reactions that were searched again, with 2.5 times the effort and other random starts, 0 of 263 species and 2 of 32 saddles came out over 4 kJ/mol lower. The largest fall in a barrier was 41 kJ/mol (13%). The reaction enthalpies moved by a mean of 0.1 kJ/mol (0.04%). That leaves out 1 whose repeat hadn't ended.", "products_less_reactants": {"enthalpy_at_298_K_kJ_per_mol": {"ωB97M-V": 210.0, "PBE0-D3(BJ)": 215.9, "r²SCAN-D4": 211.8, "ωB97M(2)": 217.3, "CCSD(T)": 215.3}, "agreement": "The 5 values agree on its sign. They span 7 kJ/mol, or 4% of ωB97M-V's.", "its_parts_kJ_per_mol": {"ωB97M-V electronic energy": 237.8, "spin–orbit shift": -18.7, "PBE0-D3(BJ) zero-point energy": -9.9, "heating to 298 K": 0.7}, "PBE0-D3(BJ)_entropy_at_298_K_J_per_mol_K": 164, "ωB97M-V_Gibbs_energy_at_1_bar_kJ_per_mol": {"298 K": 161, "500 K": 126, "700 K": 92}, "D3(BJ)_dispersion's_part_of_PBE0's_value_kJ_per_mol": 14.1}, "the_broken_bond_in_PBE0-D3(BJ)": {"ligand": "SMe", "distances_Å": {"Bi–S": 2.48}, "bond_order": 1.0, "relaxed_force_constant_N_per_m": 175, "ligand's_intrinsic_charge_e": -0.19, "ligand's_Bader_charge_e": -0.31, "electronic_energy_to_part_the_unrelaxed_fragments_kJ_per_mol": 245, "their_relaxation_afterwards_kJ_per_mol": {"the rest": -1, "the ligand": -1}}, "ceilings_on_the_rate": {"method": "A rough ceiling, as no path was searched: the equilibrium constant, times the rate at which the two products would rejoin if every collision of hard spheres 5 Å across did so, and at most kT/h. A barrier to rejoining, a change of spin or the need to line up makes the real rate lower, perhaps by powers of ten. It's the forward rate alone, in the high-pressure limit, so a small molecule at a reactor's pressure can be far slower, and a surface far faster. The rates aren't checked against measurements, and an error of 10 kJ/mol changes one 8-fold at 300 °C. The methods share their entropies, whose error can be tenfold too, and isn't in the spread.", "200 °C": {"log10_of_the_rate_per_s": {"ωB97M-V": -4.7, "PBE0-D3(BJ)": -5.3, "r²SCAN-D4": -4.9, "ωB97M(2)": -5.5, "CCSD(T)": -5.2}, "spread_across_methods_in_powers_of_ten": 0.8, "in_ωB97M-V": {"set_by": "the products' parting", "ΔH_kJ_per_mol": 208, "log10_of_the_prefactor_of_exp(−ΔH/RT)_per_s": 18.3}}, "300 °C": {"log10_of_the_rate_per_s": {"ωB97M-V": -0.6, "PBE0-D3(BJ)": -1.2, "r²SCAN-D4": -0.8, "ωB97M(2)": -1.3, "CCSD(T)": -1.1}, "spread_across_methods_in_powers_of_ten": 0.7, "in_ωB97M-V": {"set_by": "the products' parting", "ΔH_kJ_per_mol": 207, "log10_of_the_prefactor_of_exp(−ΔH/RT)_per_s": 18.3}}, "400 °C": {"log10_of_the_rate_per_s": {"ωB97M-V": 2.2, "PBE0-D3(BJ)": 1.8, "r²SCAN-D4": 2.1, "ωB97M(2)": 1.6, "CCSD(T)": 1.8}, "spread_across_methods_in_powers_of_ten": 0.6, "in_ωB97M-V": {"set_by": "the products' parting", "ΔH_kJ_per_mol": 206, "log10_of_the_prefactor_of_exp(−ΔH/RT)_per_s": 18.2}}}, "species": [{"species": "BiCl2(SMe)", "name": "dichloro(methanethiolato)bismuth", "formula": "CH3BiCl2S", "spin": "singlet", "starts_relaxed": {"by the learned potential": 24, "by DFT, until clearly higher": 3}, "in_PBE0-D3(BJ)": {"bonds_to_the_centre": [{"ligand": "Cl", "count": 2, "distances_Å": {"Bi–Cl": 2.443}, "bond_order": 0.81, "relaxed_force_constant_N_per_m": 185, "ligand's_intrinsic_charge_e": -0.41}, {"ligand": "SMe", "count": 1, "distances_Å": {"Bi–S": 2.48}, "bond_order": 1.0, "relaxed_force_constant_N_per_m": 175, "ligand's_intrinsic_charge_e": -0.19}], "angles_degrees": {"Cl–Bi–Cl": [95], "Cl–Bi–S": [98]}, "centre's_charge_e": {"intrinsic": 1.0, "Bader": 1.39}, "dipole_moment_D": 2.2, "highest_filled_level_eV": -7.3, "orbital_gap_eV": 5.13, "zero_point_energy_kJ_per_mol": 107.9, "entropy_at_298_K_J_per_mol_K": 399, "strongest_harmonic_infrared_bands_[cm⁻¹,km/mol]": [[317, 112], [341, 15], [973, 16], [1474, 12], [3068, 10]], "atoms_Å": "Bi 0.000 0.000 0.000; Cl 0.144 -0.940 2.250; Cl 0.038 2.330 0.735; C 3.195 0.512 0.880; S 2.401 -0.195 -0.589; H 2.947 -0.069 1.765; H 2.898 1.550 1.011; H 4.267 0.460 0.698"}}, {"species": "BiCl2", "name": "bismuth dichloride", "formula": "BiCl2", "spin": "doublet", "⟨S²⟩_in_ωB97M-V": 0.753, "starts_relaxed": {"by the learned potential": 8, "by DFT, until clearly higher": 3}, "in_PBE0-D3(BJ)": {"bonds_to_the_centre": [{"ligand": "Cl", "count": 2, "distances_Å": {"Bi–Cl": 2.427}, "bond_order": 0.91, "relaxed_force_constant_N_per_m": 201, "ligand's_intrinsic_charge_e": -0.38}], "angles_degrees": {"Cl–Bi–Cl": [99]}, "centre's_charge_e": {"intrinsic": 0.76, "Bader": 1.06}, "centre's_intrinsic_spin_population": 0.92, "dipole_moment_D": 3.56, "highest_filled_level_eV": -6.25, "orbital_gap_eV": 2.89, "zero_point_energy_kJ_per_mol": 4.7, "entropy_at_298_K_J_per_mol_K": 319, "strongest_harmonic_infrared_bands_[cm⁻¹,km/mol]": [[106, 2], [327, 71], [347, 27]], "atoms_Å": "Bi 0.000 0.000 0.000; Cl 1.203 -1.969 0.754; Cl -2.207 -0.580 0.827"}}, {"species": "SMe", "name": "methanethiyl radical", "formula": "CH3S", "smiles": "C[S]", "spin": "doublet", "⟨S²⟩_in_ωB97M-V": 0.753}], "run_times": ["search over shapes, conformers and spins, with the learned potential OrbMol-v2, 3 runs (3 to 8 atoms): 9 to 31 s each on 4 vCPUs (AMD EPYC, Intel Xeon).", "PBE0-D3(BJ) relaxations and vibrations, in the DFT code, 3 runs (3 to 8 atoms): 32 to 546 s each on 4 vCPUs (AMD EPYC).", "single points in four functionals, with PBE0's charges and bond orders, in the DFT code, 3 runs (3 to 8 atoms): 24 to 119 s each on 4 vCPUs (AMD EPYC).", "PBE0 single points without and with spin–orbit coupling, in the DFT code, 3 runs (3 to 8 atoms): 11 to 20 s each on 4 vCPUs (AMD EPYC).", "CCSD(T) in a triple-zeta basis, and MP2 in a quadruple-zeta one, in the DFT code (8 atoms): 46 s on 16 vCPUs (AMD EPYC).", "CCSD(T) in a triple-zeta basis, and MP2 in a quadruple-zeta one, in the DFT code (3 atoms): 29 s on 8 vCPUs (AMD EPYC).", "CCSD(T) in a triple-zeta basis, and MP2 in a quadruple-zeta one, in the DFT code (5 atoms): 15 s on 4 vCPUs (AMD EPYC).", "PBE0-D3(BJ) single points of the two unrelaxed fragments, in the DFT code (3 atoms): 17 s on 4 vCPUs (AMD EPYC)."]}